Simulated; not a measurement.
{"formula": "Ca5Ge3O11", "space_group": "P-1", "property": "refractive index and optical absorption", "method": {"name": "r²SCAN by independent particles, moved to HSE06's gap, without excitons, local fields, phonons or spin–orbit coupling", "program": "dft", "known_error": "In our tests on 54 crystals with direct gaps over 1.2 eV, it missed the refractive index measured below the gap by 3% on average, while Abbe numbers were about a quarter too high, and absorption near the edge was often only half the measured."}, "notes": ["The remaining notes are on the crystal's structure and ground state.", "The gap in r²SCAN is typically 20 to 30% too narrow, by our tests."], "structure": {"cell": {"a": 6.959, "b": 6.983, "c": 11.016, "alpha": 85.4, "beta": 84.54, "gamma": 77.55}, "sites": [["Ca", "2i", 0.0044, 0.0318, 0.2433], ["Ca", "2i", 0.0753, 0.4511, 0.7543], ["Ca", "2i", 0.289, 0.7013, 0.0043], ["Ca", "2i", 0.3177, 0.6741, 0.4934], ["Ca", "2i", 0.4589, 0.0941, 0.7673], ["Ge", "2i", 0.194, 0.1829, 0.4636], ["Ge", "2i", 0.2063, 0.2138, 0.0158], ["Ge", "2i", 0.4536, 0.4268, 0.2674], ["O", "2i", 0.0103, 0.6868, 0.8948], ["O", "2i", 0.025, 0.7119, 0.6053], ["O", "2i", 0.1322, 0.1525, 0.8766], ["O", "2i", 0.165, 0.1577, 0.6211], ["O", "2i", 0.2473, 0.578, 0.2114], ["O", "2i", 0.2833, 0.9664, 0.3876], ["O", "2i", 0.2934, 0.994, 0.1027], ["O", "2i", 0.3657, 0.3415, 0.4237], ["O", "2i", 0.3737, 0.3617, 0.9629], ["O", "2i", 0.3996, 0.778, 0.7956], ["O", "2i", 0.4089, 0.427, 0.6695]], "relaxed_in": "r²SCAN", "starting_structure": "a measured one from the Crystallography Open Database"}, "values": {"refractive_index_at_long_wavelengths": 1.75, "electronic_permittivity": 3.05, "refractive_index_at_589_nm": 1.77, "refractive_index_at_589_nm_by_polarisation": {"at 41° from a": 1.75, "at 46° from b": 1.77, "at 49° from a": 1.78}, "birefringence_at_long_wavelengths": 0.023, "birefringence_at_589_nm": 0.024, "abbe_number": 49, "onset_of_direct_absorption_at_1_per_μm_eV": 5.44, "onset_above_band_gap_eV": 0.25, "onset_of_direct_absorption_at_10_per_μm_eV": 6.45, "direct_absorption_at_589_nm_per_μm": 0, "efficiency_of_an_ideal_solar_cell_0.5_μm_thick_by_direct_absorption_percent": 0.0}, "ground_state": {"method": "r²SCAN", "program": "dft", "energy_above_hull_meV_per_atom": 10, "magnetic_order": "none"}, "notes_on_the_results": {"notes": ["Every transition is moved up by 1.07 eV, which makes the least direct gap 5.19 eV, as in HSE06. That is also its band gap.", "The transition across r²SCAN's least direct gap, at Γ, is weak: its Kane energy 2|p|²/m is 0.26 eV, as a mean over polarisations. The first transition at that point whose mean Kane energy is 1 eV or more lies 0.43 eV higher.", "Some polarisation reaches 1 per μm at 5.35 eV, and at 5.62 eV all of them do, a spread of 0.27 eV.", "Up to 12 eV, the mean ε₂, smoothed, has peaks of 3.8 at 8.9 eV and 3.9 at 11.6 eV.", "The onsets share the error of HSE06's gap. In our tests on crystals other than halides to which it gave 4 to 6 eV, HSE06 missed 14 measured band gaps by 0.4 eV on average, nearly always too narrow, and 28 edges of absorption by as much, either way."]}, "run_times": {"this_property": ["HSE06 single point with band energies (38 atoms, 12 k-points, bands at 2 k-points): 10 min on 16 vCPUs (Intel Xeon).", "r²SCAN single point with independent-particle optics, 2 runs (38 atoms, 32 k-points): 25 s (1 k-point for the optics, 115 empty bands) and 13 min (162 empty bands) on 16 vCPUs (AMD EPYC).", "Together these used 6.4 vCPU-hours."]}}